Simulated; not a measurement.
{"formula": "Ba3Te2O9", "space_group": "P6_3/mmc", "property": "Seebeck coefficient against doping and temperature", "of": {"carriers": "electrons"}, "method": {"name": "Boltzmann equation at a constant relaxation time, on r²SCAN's bands with spin–orbit coupling", "program": "The DFT code and BoltzTraP2 26.3.1", "known_error": "In our only tests with gaps over 1 eV in r²SCAN, on three oxides and TiCoSb, whose gaps reach 2.2 eV, it fell short of all 14 measured coefficients, typically by a third. Our checks add no k-points between the lines that a note describes, so a value can occasionally be off by several times what they show, above all where many bands cross near an edge, as in a supercell."}, "notes": ["Each mass is that of one parabolic band with as many electrons and the same conductivity or Seebeck coefficient.", "The values without an axis are for grains of all orientations side by side.", "While one sign of carrier conducts, the coefficient depends on how the relaxation time changes with energy, and not on its length. The second set of values has scattering in proportion to the density of states, which in doped crystals missed measurements by more, nearly always falling short, and sometimes had the wrong sign.", "The highest power factor is sought among the dopings of 10¹⁷ to 10²¹ per cm³ that give the coefficient the carriers' own sign, and leave the Fermi level within 0.5 eV of the gap.", "Doping only moves the Fermi level in the static crystal's bands, which is crude at 10²¹ per cm³. Phonon drag and polarons are left out, and whether the crystal can be so doped or so heated isn't calculated.", "The remaining notes are on the crystal's structure and ground state.", "The gap in r²SCAN is typically 20 to 30% too narrow, by our tests."], "values": {"net_doping_per_cm3": [1e+18, 1e+19, 1e+20, 1e+21], "seebeck_coefficient_microvolt_per_K": {"300 K": [-400, -210, -68, null], "600 K": [-492, -296, -124, null], "900 K": [-547, -350, -167, null]}, "seebeck_coefficient_with_scattering_by_density_of_states_microvolt_per_K": {"300 K": [-353, -166, null, null], "600 K": [-439, -245, null, null], "900 K": [-489, -292, -111, null]}, "seebeck_coefficient_by_axis_microvolt_per_K": {"a": {"300 K": [-401, -210, -68, null], "600 K": [-493, -297, -125, null], "900 K": [-549, -352, -170, null]}, "c": {"300 K": [-399, null, null, null], "600 K": [-490, -295, null, null], "900 K": [-542, -345, null, null]}}, "conductivity_over_relaxation_time_1e18_per_ohm_m_s": {"300 K": [0.056, 0.55, 5.0, null], "600 K": [0.052, 0.52, 4.8, null], "900 K": [0.048, 0.48, 4.5, null]}, "conductivity_over_relaxation_time_by_axis_1e18_per_ohm_m_s": {"a": {"300 K": [0.056, 0.55, 5.0, null], "600 K": [0.052, 0.52, 4.8, null], "900 K": [0.048, 0.48, 4.5, null]}, "c": {"300 K": [0.057, null, null, null], "600 K": [0.052, 0.52, null, null], "900 K": [0.048, 0.47, null, null]}}, "fermi_level_above_the_conduction_band_bottom_eV": {"300 K": [-0.05, 0.01, 0.15, null], "600 K": [-0.17, -0.04, 0.13, null], "900 K": [-0.3, -0.12, 0.1, null]}, "conductivity_mass_in_electron_masses": {"300 K": [0.5, 0.51, 0.56, null], "600 K": [0.54, 0.54, 0.59, null], "900 K": [0.58, 0.59, 0.63, null]}, "seebeck_mass_in_electron_masses": {"300 K": [0.48, 0.49, 0.5, null], "600 K": [0.49, 0.49, 0.51, null], "900 K": [0.5, 0.5, 0.51, null]}, "highest_power_factor_over_relaxation_time_1e10_W_per_m_K2_s": {"300 K": null, "600 K": 7.5, "900 K": 13}, "doping_at_that_power_factor_per_cm3": {"300 K": null, "600 K": 8e+19, "900 K": 1e+20}, "seebeck_coefficient_at_that_power_factor_microvolt_per_K": {"300 K": null, "600 K": -139, "900 K": -148}, "gap_of_these_bands_eV": 3.41}, "structure": {"cell": {"a": 5.88, "c": 14.359}, "sites": [["Ba", "2c", "1/3", "2/3", 0.25], ["Ba", "4f", "1/3", "2/3", 0.5608], ["Te", "4e", 0, 0, 0.1495], ["O", "6h", 0.8572, 0.7144, 0.25], ["O", "12k", 0.1634, 0.3268, 0.0911]], "relaxed_in": "r²SCAN", "starting_structure": "a measured one from the Crystallography Open Database"}, "ground_state": {"method": "r²SCAN", "program": "dft", "energy_above_hull_meV_per_atom": 0, "magnetic_order": "none"}, "notes_on_the_results": {"notes": ["The bands have a gap of 3.41 eV, against a gap of 3.40 eV without spin–orbit coupling.", "The sums count the calculated bands' states within 1.2 eV of the band edges, with BoltzTraP2's limit on the Fermi function's argument (fd._FD_XMAX) set to 60. For the second set, our script finds the mean squared velocity at each energy in bins of 0.005 meV, on up to eight randomly shifted k-meshes.", "BoltzTraP2 interpolated the bands from 84 k-points that symmetry leaves distinct, and misses further points near the edges by about 2 meV. The crystal's lattice planes lie up to 14.4 Å apart, so each k-point near a band edge was put on a line of 12 across the zone, at right angles to those planes. As a check, the sums were repeated with lines of half as many, and with a Fourier series that is smoother from one line to the next, each time with other random shifts. That changes the given tables of Seebeck coefficients and conductivities by 5% or less, with a coefficient's size taken as at least 86 μV/K and at most 500. Any that it changes by over 5%, or doesn't give, is null, as is an axis's coefficient wherever its conductivity is. So is any mass or power factor that rests on one, or itself changes by over 10%, or whose best doping isn't settled.", "A Seebeck coefficient is also null where the Fermi level would lie over 0.5 eV beyond the gap, which wasn't calculated."]}, "run_times": {"this_property": ["r²SCAN+SOC single point with band energies, 2 runs (28 atoms, 32 k-points): 24 s (bands at 16 k-points) and 46 s (bands at 41 k-points) on 16 vCPUs (AMD EPYC).", "r²SCAN+SOC single point with band energies (28 atoms, 32 k-points, bands at 61 k-points): 2.7 min on 16 vCPUs (Intel Xeon).", "BoltzTraP2, band interpolation and Boltzmann transport, 3 runs (28 atoms, 28 bands): from 13 s (48 irreducible k-points) to 18 s (84 irreducible k-points) on 4 vCPUs (AMD EPYC), summing to 46 s.", "Together these used 65 vCPU-minutes."]}}